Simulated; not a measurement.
{"series": "Responses to fields and strains: Hf0.5Zr0.5O2 with 4 Gd on cation sites and 2 anion vacancies, in a cell of 32 formula units, as a (001) film", "what_changes": "the strain", "about": "These values are gathered from the members' own records, and the series may have further members that aren't given here. A pair of members is compared in the methods that have both. The methods disagree on it if two put it in opposite orders, each by more than any stated margin, and it's otherwise too close to tell if one is within that margin. Signs are counted likewise. A percentage is null where the mean size is within the margin. Agreement between methods doesn't show that they're right.", "quantities": [{"quantity": "the polar phase's static permittivity normal to the film", "methods_and_checks": ["DFT, for one domain at 0 K, from structures that the learned potential PET-MAD proposed. Each functional has its own relaxations. Against measurements, the static permittivity of stress-free cells in r²SCAN+rVV10 had errors of −31 to +145% (8 values) in HfO2 and its alloys and −11 to +27% (6 values) in ZrO2 and its alloys."], "members": [{"member": "-2%", "r²SCAN+rVV10": 26.3, "r²SCAN": 26.7, "PBEsol": 27.9, "LDA": 31.0}, {"member": "0%", "r²SCAN+rVV10": 27.2, "r²SCAN": 27.8, "PBEsol": 28.9, "LDA": 27.1}, {"member": "2%", "r²SCAN+rVV10": 28.3, "PBEsol": 29.6, "LDA": 28.2}], "agreement": {"margin": 0.3, "all methods": {"on_each_member's_sign": {"agree": 3, "disagree": 0}, "on_each_pair's_order": {"agree": 1, "disagree": 2}}, "PBEsol against r²SCAN+rVV10": {"on_each_member's_sign": {"agree": 3, "disagree": 0}, "on_each_pair's_order": {"agree": 3, "disagree": 0}, "mean_difference": 1.53, "mean_absolute_difference_as_percent_of_the_mean_size": 5.6, "mean_absolute_difference_in_changes_between_members_as_percent_of_their_mean_size": 20.0}, "LDA against r²SCAN+rVV10": {"on_each_member's_sign": {"agree": 3, "disagree": 0}, "on_each_pair's_order": {"agree": 1, "disagree": 2}, "mean_difference": 1.5, "mean_absolute_difference_as_percent_of_the_mean_size": 6.0, "mean_absolute_difference_in_changes_between_members_as_percent_of_their_mean_size": 240.0}, "r²SCAN against r²SCAN+rVV10": {"on_each_member's_sign": {"agree": 2, "disagree": 0}, "on_each_pair's_order": {"agree": 1, "disagree": 0}, "mean_difference": 0.5, "mean_absolute_difference_as_percent_of_the_mean_size": 1.9, "mean_absolute_difference_in_changes_between_members_as_percent_of_their_mean_size": 22.2}}}, {"quantity": "the polar phase's e33, in C/m²", "methods_and_checks": ["DFT, for one domain at 0 K, from structures that the learned potential PET-MAD proposed. Each functional has its own relaxations. Signs are for an axis along the polarisation, as counted from the fluorite structure. This quantity wasn't checked against measurements in HfO2 or ZrO2."], "members": [{"member": "-2%", "r²SCAN": -0.25, "PBEsol": -0.36, "LDA": -0.47}, {"member": "0%", "r²SCAN": -0.71, "PBEsol": -0.76, "LDA": -1.0}, {"member": "2%", "PBEsol": -1.67, "LDA": -1.52}]}, {"quantity": "the polar phase's d33 with its plane clamped, in pm/V", "methods_and_checks": ["DFT, for one domain at 0 K, from structures that the learned potential PET-MAD proposed. Each functional has its own relaxations. Signs are for an axis along the polarisation, as counted from the fluorite structure. This quantity wasn't checked against measurements in HfO2 or ZrO2."], "members": [{"member": "-2%", "r²SCAN": -0.58, "PBEsol": -0.89, "LDA": -1.02}, {"member": "0%", "r²SCAN": -1.76, "PBEsol": -1.92, "LDA": -2.53}, {"member": "2%", "PBEsol": -5.27, "LDA": -4.29}]}, {"quantity": "the monoclinic phase's static permittivity normal to the film, with its long axis (when stress-free) along the film's normal and its twofold axis in the film's plane", "methods_and_checks": ["DFT, for one domain at 0 K, from structures that the learned potential PET-MAD proposed. Each functional has its own relaxations. Against measurements, the static permittivity of stress-free cells in r²SCAN+rVV10 had errors of −31 to +145% (8 values) in HfO2 and its alloys and −11 to +27% (6 values) in ZrO2 and its alloys."], "members": [{"member": "-2%", "r²SCAN+rVV10": 15.7, "r²SCAN": 16.0, "PBEsol": 16.3, "LDA": 15.5}, {"member": "0%", "r²SCAN+rVV10": 15.9, "r²SCAN": 16.3, "PBEsol": 16.6, "LDA": 15.7}], "agreement": {"margin": 0.2, "all methods": {"on_each_member's_sign": {"agree": 2, "disagree": 0}, "on_each_pair's_order": {"agree": 0, "disagree": 0, "too_close_to_tell": 1}}, "r²SCAN against r²SCAN+rVV10": {"on_each_member's_sign": {"agree": 2, "disagree": 0}, "on_each_pair's_order": {"agree": 0, "disagree": 0, "too_close_to_tell": 1}, "mean_difference": 0.35, "mean_absolute_difference_as_percent_of_the_mean_size": 2.2, "mean_absolute_difference_in_changes_between_members_as_percent_of_their_mean_size": 50.0}, "PBEsol against r²SCAN+rVV10": {"on_each_member's_sign": {"agree": 2, "disagree": 0}, "on_each_pair's_order": {"agree": 0, "disagree": 0, "too_close_to_tell": 1}, "mean_difference": 0.65, "mean_absolute_difference_as_percent_of_the_mean_size": 4.1, "mean_absolute_difference_in_changes_between_members_as_percent_of_their_mean_size": 50.0}, "LDA against r²SCAN+rVV10": {"on_each_member's_sign": {"agree": 2, "disagree": 0}, "on_each_pair's_order": {"agree": 0, "disagree": 0, "too_close_to_tell": 1}, "mean_difference": -0.2, "mean_absolute_difference_as_percent_of_the_mean_size": 1.3, "mean_absolute_difference_in_changes_between_members_as_percent_of_their_mean_size": 0.0}}}, {"quantity": "the tetragonal phase's static permittivity normal to the film, with its fourfold axis in the film's plane", "methods_and_checks": ["DFT, for one domain at 0 K, from structures that the learned potential PET-MAD proposed. Each functional has its own relaxations. Against measurements, the static permittivity of stress-free cells in r²SCAN+rVV10 had errors of −31 to +145% (8 values) in HfO2 and its alloys and −11 to +27% (6 values) in ZrO2 and its alloys."], "members": [{"member": "0%", "note": "In every method the tetragonal cell has distorted with the cell's own period, and only 48 to 52% of the Hf and Zr that could have eight bonds keep them. That can halve its permittivity.", "r²SCAN+rVV10": 30.9, "r²SCAN": 32.2, "PBEsol": 32.1, "LDA": 28.5}, {"member": "2%", "note": "In every method the tetragonal cell has distorted with the cell's own period, and only 19 to 33% of the Hf and Zr that could have eight bonds keep them. That can halve its permittivity.", "r²SCAN+rVV10": 30.5, "r²SCAN": 32.8, "PBEsol": 32.4, "LDA": 29.5}], "agreement": {"margin": 0.3, "all methods": {"on_each_member's_sign": {"agree": 2, "disagree": 0}, "on_each_pair's_order": {"agree": 0, "disagree": 1}}, "r²SCAN against r²SCAN+rVV10": {"on_each_member's_sign": {"agree": 2, "disagree": 0}, "on_each_pair's_order": {"agree": 0, "disagree": 1}, "mean_difference": 1.8, "mean_absolute_difference_as_percent_of_the_mean_size": 5.9, "mean_absolute_difference_in_changes_between_members_as_percent_of_their_mean_size": 250.0}, "PBEsol against r²SCAN+rVV10": {"on_each_member's_sign": {"agree": 2, "disagree": 0}, "on_each_pair's_order": {"agree": 0, "disagree": 0, "too_close_to_tell": 1}, "mean_difference": 1.55, "mean_absolute_difference_as_percent_of_the_mean_size": 5.0, "mean_absolute_difference_in_changes_between_members_as_percent_of_their_mean_size": 175.0}, "LDA against r²SCAN+rVV10": {"on_each_member's_sign": {"agree": 2, "disagree": 0}, "on_each_pair's_order": {"agree": 0, "disagree": 1}, "mean_difference": -1.7, "mean_absolute_difference_as_percent_of_the_mean_size": 5.5, "mean_absolute_difference_in_changes_between_members_as_percent_of_their_mean_size": 350.0}}}]}